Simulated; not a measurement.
{"formula": "Mg2SeS", "space_group": "P3m1", "property": "point defect", "of": {"defect": "interstitial Mg"}, "method": {"name": "HSE06 supercell at one k-point, with the atoms held where r²SCAN left them after a search in PBEsol, and corrected for its size", "program": "VASP 6.6.1, with our DFT code for the band gap and the permittivities, and pydefect 0.10.1 for the correction"}, "notes": ["Charges from +2 to 0 were calculated, in a supercell of 48 atoms whose images lie 10.6 Å apart. There, at one mean-value k-point, away from Γ, VASP relaxed seven defect structures with PBEsol, and then, with r²SCAN, the best at each charge that the defect held. A relaxation stops, often at its first step in the second functional, once it is predicted to gain under 4 meV more in the first or 8 meV in the second, and that gain is counted. One that runs out of steps may have up to 50 meV left. The size correction (after Kumagai and Oba) uses a static permittivity of 6.4 to 7.0 by axis.", "Only its likeliest places were calculated, so a lower one may have been missed. Only the nearest neighbours are listed, so longer bonds may be left out.", "The remaining notes are on the crystal's structure and ground state.", "The gap in r²SCAN is typically 20 to 30% too narrow, by our tests."], "caution": "Some of these results are doubtful; see the notes after them.", "structure": {"cell": {"a": 4.123, "c": 6.64}, "sites": [["Mg", "1a", 0, 0, 0], ["Mg", "1b", "1/3", "2/3", 0.4769], ["Se", "1a", 0, 0, 0.6111], ["S", "1b", "1/3", "2/3", 0.1073]], "relaxed_in": "r²SCAN", "starting_structure": "a calculated one from the Open Quantum Materials Database"}, "values": {"host_band_gap_eV": 3.86, "stable_charges": [2, 1, 0], "further_charges_may_be_stable": true, "transition_levels": [{"charges": "+2/+1", "above_valence_band_eV": 3.14, "below_conduction_band_eV": 0.71}, {"charges": "+1/0", "above_valence_band_eV": 3.37, "below_conduction_band_eV": 0.48}]}, "ground_state": {"method": "r²SCAN", "program": "our DFT code", "energy_above_hull_meV_per_atom": 21, "magnetic_order": "none"}, "notes_on_the_results": {"notes": ["VASP then ran HSE06 on four of the defect's structures and on the perfect cell, with the atoms held. Those are the states that were stable in r²SCAN or might become so, and the hybrid hasn't tested any other charge. The valence-band top is the perfect cell's highest level, moved by r²SCAN's step from its k-point to the true top, and the gap of 3.9 eV is HSE06's by our DFT code.", "As the Fermi level rises through the gap, the defect's charge goes from +2 to +1, then 0. (+2/+1) lies 3.14 eV above the valence-band top and 0.71 eV below the conduction-band bottom. (+1/0) lies 3.37 eV above the valence-band top and 0.48 eV below the conduction-band bottom. No negative state was found to be stable in the gap.", "Counting from the valence-band top, the study from r²SCAN's energies, in the same gap, has (+2/+1) at 2.72 eV; (+1/0) not settled. That study's energy at a charge of +1 isn't plain r²SCAN's, whose self-interaction tends to spread a carrier. The trapped electron's energy is taken from its orbital, as calculated in the same structure without that carrier. Not all of that study's levels are settled.", "At a charge of +2, it has 3 Se at 2.67 Å, 3 S at 2.79 Å and 3 Mg at 2.98 Å. At a charge of +1, with one unpaired electron and 39% of the atoms' spin on one Mg, it has 3 Se at 2.60 Å and 3 Mg at 2.93 Å. At a charge of 0, it has 3 Se at 2.58 Å and 6 Mg at 2.83 to 3.14 Å.", "With self-interaction taken out, the study in r²SCAN traps an electron 1.14 eV from the conduction-band bottom, at a charge of +1. Methods can differ by half an eV or more on such a carrier, even on one structure.", "No run was made at a negative charge, since the search stops where PBEsol shows no level of the defect's own for more electrons, so such a state isn't ruled out.", "The charge +1 is stable by only 0.11 eV, which is within this method's error, so it may not be stable at all. HSE06 often makes so wide a gap too narrow, by a few tenths of an eV or, in the widest, by over 2 eV, so levels may lie further from one edge or both than is given, and one just inside the true gap may be missed."], "on_the_method": {"known_error": "This sort of defect wasn't checked systematically, but donors' levels deeper than 0.1 eV were 0.3 eV from measured ones on average, and anion vacancies' 0.5 eV."}}, "run_times": {"this_property": ["Our DFT code, r²SCAN single point (4 atoms, 144 k-points): 3 s on 4 vCPUs (AMD EPYC).", "Our DFT code, HSE06 single point with band energies (4 atoms, 75 k-points, bands at 1 k-point): 10 s on 16 vCPUs (AMD EPYC).", "Our DFT code, r²SCAN single point with band energies (4 atoms, 240 k-points, bands at 4 k-points): 6 s on 4 vCPUs (AMD EPYC).", "Our DFT code, r²SCAN DFPT Γ-point phonons, permittivity and Born charges with their ground state (4 atoms, 144 k-points, further k-points of its own for the field's response): 18 s on 4 vCPUs (AMD EPYC).", "pydefect, finite-size charge corrections, 13 runs: 2 to 4 s each on 4 vCPUs (AMD EPYC), summing to 36 s.", "Its runs, timed or not, include those on the perfect crystal, and the semilocal search for the defect's structures."]}}